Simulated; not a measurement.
{"formula": "KV(SO4)2", "space_group": "R-3", "property": "refractive index and optical absorption", "method": {"name": "r²SCAN+U by independent particles, moved to HSE06's gap, without excitons, local fields, phonons or spin–orbit coupling", "program": "dft", "known_error": "We have no test on magnets, and in our tests on 54 other crystals with direct gaps over 1.2 eV, it missed the refractive index measured below the gap by 3% on average."}, "notes": ["In a magnet one shift for all transitions is crude, and those within an ion's own shell, which colour many such crystals, are missing.", "The onsets share the error of HSE06's gap. In our tests on seven magnetic oxides of Ti or V, HSE06's gap was 0.9 to 2.2 eV wider than the measured one.", "Coordinates of k are in the reciprocal axes of the conventional cell.", "The remaining notes are on the crystal's structure and ground state.", "In our tests on oxides, the gap in r²SCAN with a U missed measured ones by 0.5 eV on average, and was about as often too wide as too narrow.", "r²SCAN+U can choose the wrong magnetic order, or give one to a crystal that really has none."], "caution": "Some of these results are doubtful; see the notes after them.", "structure": {"cell": {"a": 4.805, "c": 23.699}, "sites": [["K", "3a", 0, 0, 0], ["V", "3b", 0, 0, 0.5], ["S", "6c", 0, 0, 0.2381], ["O", "6c", 0, 0, 0.2993], ["O", "18f", 0.0287, 0.3902, 0.8834]], "relaxed_in": "r²SCAN+U (U = 1 eV on V)", "starting_structure": "a calculated one from the Materials Project"}, "values": {"refractive_index_at_long_wavelengths": 1.66, "electronic_permittivity": 2.76, "refractive_index_at_589_nm": 1.68, "refractive_index_at_589_nm_by_polarisation": {"across c": 1.69, "along c": 1.68}, "birefringence_at_long_wavelengths": 0.004, "birefringence_at_589_nm": 0.006, "abbe_number": 41, "onset_of_direct_absorption_at_1_per_μm_eV": 3.53, "onset_above_band_gap_eV": 0.17, "onset_of_direct_absorption_at_10_per_μm_eV": 5.05, "direct_absorption_at_589_nm_per_μm": 0, "efficiency_of_an_ideal_solar_cell_0.5_μm_thick_by_direct_absorption_percent": 0.8}, "ground_state": {"method": "r²SCAN+U", "program": "dft", "energy_above_hull_meV_per_atom": 0, "magnetic_order": "ferromagnetic", "kind_of_order_is_decided_in_this_method": false}, "notes_on_the_results": {"notes": ["Every transition is moved up by 1.67 eV, which makes the least direct gap 3.49 eV, as in HSE06. The band gap in HSE06 is 3.36 eV, and without phonons nothing is absorbed between the two.", "The transition across r²SCAN+U's least direct gap, at the zone-boundary point k = (0, 0.5, 1), is forbidden or nearly so: its Kane energy 2|p|²/m is under 0.01 eV. No transition at that point up to 3.0 eV higher has a mean Kane energy of 1 eV.", "Some polarisation reaches 1 per μm at 3.51 eV, but from 3.84 to 4.84 eV none does, and only at 4.97 eV do they all. By axis, it is first reached at 3.51 eV across c and 4.97 eV along c. In between, the strongest absorption falls back to 0.00 per μm, at 4.02 eV.", "Up to 10 eV, the mean ε₂, smoothed, has 6 peaks, of which the lowest in energy and the most prominent are 1.7 at 5.2 eV, 1.1 at 6.5 eV, 1.5 at 8.1 eV and 1.6 at 8.9 eV.", "A weaker band lies below the main absorption, and the onset at 1 per μm may be either's.", "The remaining notes are on the crystal's structure and ground state.", "The magnetic order is undecided, since the lowest states are too close to rank with confidence."]}, "run_times": {"this_property": ["HSE06 single point with band energies (12 atoms, 49 k-points, bands at 3 k-points, spin-polarised): 18 s on 16 vCPUs (AMD EPYC).", "r²SCAN+U single point with independent-particle optics, 2 runs (12 atoms, 256 k-points, spin-polarised): 16 s (1 k-point for the optics, 23 empty bands) and 2.3 min (41 empty bands) on 16 vCPUs (AMD EPYC).", "Together these used 46 vCPU-minutes."]}}